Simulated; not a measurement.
{"formula": "SrAuSn4", "space_group": "Cmcm", "property": "orbital make-up of the electronic states", "method": {"name": "r²SCAN, with Löwdin's projections of the states", "program": "our DFT code", "known_error": "In our tests on 61 crystals, our DFT code and VASP agreed within 0.05 eV on a centre and 1 point on a share nine times in ten, but another choice of orbitals often changes a share by 10 to 60% of itself, and typically moves a centre by 0.1 eV, or by 0.3 for an early metal's d and 0.7 for a metal's p."}, "notes": ["Our DFT code projects the states on free atoms' orbitals, made orthogonal by Löwdin's method, and our own script averages over energy, so counts and shares are approximate.", "A shell's centre is the mean energy of the middle 80% of its filled states, over all its element's atoms, and its marks are the means around their 10% and 90% points. Its count includes its share of the bonds, so a formally empty shell has one too.", "Energies are from the Fermi level, and states are counted down to −12 eV, or −17 for Sn 5s and Sn 5p. A shell may have gaps between its marks, so its centre is a mean and needn't be a level. Weight in a distant band can pull a mark far out, and the centre too.", "Densities of states are of both spins, and are converged to about 5%, except beside narrow peaks and in dips. Those at the Fermi level are averaged over about 0.1 eV, so beside a steep edge they take in its tail.", "The rest of the states lies in shells that aren't named, such as most elements' outer s, or in no orbital, as between the atoms. Most metals' empty p shells aren't projected on, so their neighbours' counts and shares take in part of that weight.", "The empty d shell of Sr is projected on for the shares, and not for the counts.", "The d shell of Sr is wide enough to take in part of the neighbours' states, so its weight at the Fermi level can be too high.", "These states are calculated without spin–orbit coupling, which would split Au 5d and Sn 5p.", "The remaining notes are on the crystal's structure and ground state.", "r²SCAN puts grey tin, the reference for Sn, about 0.1 eV per atom too far below white tin, the metal (against the real difference in Mehl et al., arXiv:2010.07168). So a metal's formation energy can be about 0.1 eV too high for each Sn atom, as our fit to measured intermetallics also finds, with a wide scatter. That changes its energy above the hull only where elemental Sn is a competing phase."], "caution": "The crystal's structure or ground state is in some doubt; see the notes after the results.", "values": {"filled_shells": {"Au 5d": {"electrons_per_atom": 9.6, "centre_eV": -5.32, "lower_mark_eV": -6.5, "upper_mark_eV": -4.0}, "Sn 5s": {"electrons_per_atom": 1.6, "centre_eV": -6.98, "lower_mark_eV": -9.7, "upper_mark_eV": -2.2}, "Sn 5p": {"electrons_per_atom": 2.7, "centre_eV": -2.82, "lower_mark_eV": -7.2, "upper_mark_eV": -0.5}}, "states_at_the_fermi_level_per_eV_per_atom": 0.41, "mean_states_per_eV_per_atom_in_ranges_from_the_fermi_level": {"−1.5 to 0 eV": 0.46, "−0.3 to 0 eV": 0.47, "0 to 0.3 eV": 0.34, "0 to 1.5 eV": 0.38}, "shares_at_the_fermi_level_percent": {"Sn 5p": 67, "Sn 5s": 12, "Sr 4d": 11, "Au 5d": 4, "the rest": 5}, "states_at_the_fermi_level_per_eV_per_atom_of_its_element": {"Sr 4d": 0.27, "Au 5d": 0.099, "Sn 5s": 0.077, "Sn 5p": 0.42}}, "structure": {"cell": {"a": 4.456, "b": 22.189, "c": 6.723}, "sites": [["Sr", "4c", 0, 0.4005, 0.25], ["Au", "4c", 0, 0.6904, 0.25], ["Sn", "4a", 0, 0, 0], ["Sn", "4c", 0, 0.5653, 0.25], ["Sn", "8f", 0, 0.1974, -0.0082]], "relaxed_in": "r²SCAN", "starting_structure": "a calculated one from the Alexandria database"}, "ground_state": {"method": "r²SCAN", "program": "our DFT code", "energy_above_hull_meV_per_atom": 103, "magnetic_order": "none"}, "notes_on_the_results": {"notes": ["Within 1.5 eV of the Fermi level the density of states, per eV and atom and averaged over about 0.1 eV, is highest (0.59) at the upper end of that range. Within 1.5 eV of the Fermi level it is lowest (0.30) at +0.30 eV.", "The remaining notes are on the crystal's structure and ground state.", "The crystal's relaxation moved far from the starting structure."]}, "run_times": {"this_property": ["Our DFT code, r²SCAN single point with density of states, 2 runs (12 atoms, 384 k-points, 2,250-point k-mesh for the density of states): 59 s to 2.5 min each on 16 vCPUs.", "Of these, the runs added for the analysis of the shells (methods run: r²SCAN) used 16 vCPU-minutes.", "Of these, the runs added for the analysis of the Fermi level (methods run: r²SCAN) used 39 vCPU-minutes.", "A calculation may also rest on runs that weren't added for it."]}}